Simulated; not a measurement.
{"formula": "BaPb2O2S", "space_group": "P2_1/m", "property": "refractive index and optical absorption", "method": {"name": "r²SCAN+rVV10 by independent particles, moved to HSE06's gap, without excitons, local fields, phonons or spin–orbit coupling", "program": "dft", "known_error": "In our tests on 54 crystals with direct gaps over 1.2 eV, it missed the refractive index measured below the gap by 3% on average, while Abbe numbers were about a quarter too high, and absorption near the edge was often only half the measured."}, "notes": ["If p, d or f levels of Pb form a band edge, spin–orbit coupling mixes them, which can brighten a weak or forbidden transition, though not one that parity forbids, and can shrink the spread between polarisations.", "The onsets share the error of HSE06's gap. In our tests on 150 semiconductors to which it gave 1 to 4 eV, HSE06 missed the measured gap by 0.3 eV on average, and was up to about 1 eV too narrow in ionic ones.", "Coordinates of k are in the reciprocal axes of the conventional cell.", "The remaining notes are on the crystal's structure and ground state.", "The gap in r²SCAN+rVV10 is typically 20 to 30% too narrow, by our tests.", "With spin–orbit coupling a gap in r²SCAN+rVV10 is usually too narrow, so it needn't be nearer the real one than the gap without."], "caution": "Some of these results are doubtful; see the notes after them.", "values": {"refractive_index_at_long_wavelengths": 2.39, "electronic_permittivity": 5.73, "refractive_index_at_589_nm": 2.56, "refractive_index_at_589_nm_by_polarisation": {"along b": 2.47, "nearly perpendicular to the ab plane": 2.57, "at 4° from a": 2.64}, "birefringence_at_long_wavelengths": 0.135, "birefringence_at_589_nm": 0.173, "abbe_number": 10, "onset_of_direct_absorption_at_1_per_μm_eV": 3.18, "onset_above_band_gap_eV": 0.15, "onset_of_direct_absorption_at_10_per_μm_eV": 3.43, "direct_absorption_at_589_nm_per_μm": 0, "efficiency_of_an_ideal_solar_cell_0.5_μm_thick_by_direct_absorption_percent": 2.7}, "structure": {"cell": {"a": 7.049, "b": 6.052, "c": 7.14, "beta": 109.91}, "sites": [["Ba", "2e", 0.1948, 0.25, 0.4577], ["Pb", "2e", 0.0795, 0.25, 0.9269], ["Pb", "2e", 0.633, 0.25, 0.123], ["O", "4f", 0.1348, 0.5044, 0.733], ["S", "2e", 0.6748, 0.25, 0.7452]], "relaxed_in": "r²SCAN+rVV10", "starting_structure": "a calculated one from the Alexandria database"}, "ground_state": {"method": "r²SCAN+rVV10", "program": "dft", "energy_above_hull_meV_per_atom": 0, "magnetic_order": "none"}, "notes_on_the_results": {"notes": ["Every transition is moved up by 0.44 eV, which makes the least direct gap 3.18 eV, as in HSE06. The band gap in HSE06 is 3.03 eV, and without phonons nothing is absorbed between the two.", "The transition across r²SCAN+rVV10's least direct gap, at a point near k = (0.17, 0.2, −0.45), is weak: its Kane energy 2|p|²/m is 0.93 eV, as a mean over polarisations. The first transition at that point whose mean Kane energy is 1 eV or more lies 0.32 eV higher.", "Some polarisation reaches 1 per μm at 3.18 eV, and at 3.30 eV all of them do, a spread of 0.12 eV. The first polarisation lies at 6° from a and the last at 35° from c, 80° apart.", "Up to 10 eV, the mean ε₂, smoothed by 0.1 eV, has peaks of 9.1 at 4.5 eV and 8.3 at 5.5 eV.", "Sunlight (AM1.5G) offers 1.7 mA/cm² above the band gap of 3.03 eV, of which a film 500 nm thick on a mirror, with no reflection at its front, absorbs 1.1 by direct transitions. With only the radiative loss of a perfect absorber with that gap, a film's efficiency would be 2.7%.", "Spin–orbit coupling, which is left out, narrows the least direct gap by 0.17 eV, and may move the onsets by as much."]}, "run_times": {"this_property": ["HSE06 single point with band energies (12 atoms, 36 k-points, bands at 9 k-points): 48 s on 16 vCPUs (Intel Xeon).", "r²SCAN+rVV10 single point with independent-particle optics (12 atoms, 64 k-points, 119 bands, k·p interpolation between the k-points): 1.7 min on 4 vCPUs (Intel Xeon).", "r²SCAN+rVV10 single point with independent-particle optics (12 atoms, 64 k-points, 1 k-point for the optics, 34 empty bands): 60 s on 4 vCPUs (Intel Xeon).", "Together these used 24 vCPU-minutes."]}}